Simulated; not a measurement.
{"material": "amorphous SiO₂/largely crystalline HfO₂ with an oxide layer of 50% Hg and 50% Mo", "family": "dipole layers between amorphous silica and largely crystalline hafnia", "design": {"dopant": "Mo", "codopant": "Hg", "share": 50}, "added_cations_1e14_per_cm2": {"Hg": 3.63, "Mo": 3.63}, "method": "Learned potentials made this structure. NEP89 quenched the two films, and PET-MAD relaxed them, and then, with every mass set to 25 u, melted the middle of the stack at 5000 K, held it at 3200 K for 4.5 ps, cooled it to 1400 K in 9 ps and then to 100 K, and relaxed it. r²SCAN at 500 eV (PAW, Γ point, dipole correction) then relaxed it for up to 12 steps, towards 0.12 eV/Å. Atoms tagged 0 stayed where the potentials put them, and those tagged 2 moved as one body. The undoped stacks' and crystalline oxides' values were calculated beforehand in the DFT code, with the same PAW files. A threshold shift is the vacuum step of a blank, which is the same stack with a layer of HfO₂, less this stack's.", "check_against_measurements": "This method missed its check: for six elements, differences between mean shifts were 0.32 V off, where 0.25 was allowed and predicting no change gives 0.44. That supports a large change's direction, and not its size. The other quantities are unchecked. No measured shift was compared for Hg. No measured shift was compared for Mo.", "limits": "There is no silicon channel, gate metal or fixed charge, and the layer was put at the interface by hand. The potentials have no explicit long-range electrostatics. PET-MAD's energies favour large dipoles more than r²SCAN's do, so it probably exaggerates differences between layers. The slab's free faces can set its gap. The melt's height is fixed by an assumed volume for each oxide, which the added thickness mostly repeats.", "note": "This is one small glass. Its step scatters from glass to glass by 0.6 to 1.2 V, depending on the layer, so only the mean of many is a prediction. A state's shares are as the DFT code divides it among the atoms, and another division would give other shares.", "zero_of_the_shifts": "The blank only adds HfO₂ to HfO₂, which should shift nothing, yet its vacuum step lies 0.26 ± 0.05 V from that of the stack with no layer, for an unknown cause. So the zero of these shifts is unsure by about that much, and those from the blank were mostly more negative than the measured ones.", "threshold_shift_of_all_cells_V": {"mean": -0.669, "standard_error": 0.073, "cells": 98, "mean_from_the_stack_with_no_layer": -0.416}, "left_out_of_the_mean_because": "the gap was under 0.2 eV", "r2SCAN": {"vacuum_step_hafnia_less_silica_eV": -0.648, "slab_gap_eV": 0.18, "highest_filled_state_shares": {"O": 0.95, "Si": 0.0, "Hf": 0.05, "Hg": 0.0, "Mo": 0.0}, "lowest_empty_state_shares": {"O": 0.96, "Si": 0.0, "Hf": 0.03, "Hg": 0.0, "Mo": 0.0}, "threshold_shift_V": -0.32, "largest_force_left_eV_per_angstrom": 1.305, "dopants": {"Hg": {"effective_coordination_number": 2.33, "oxygen_bond_angstrom": 2.229, "share_of_its_oxygens_on_Si": 0.5, "share_of_its_oxygens_on_Hf": 0.3}, "Mo": {"effective_coordination_number": 3.83, "oxygen_bond_angstrom": 1.771, "share_of_its_oxygens_on_Si": 0.12, "share_of_its_oxygens_on_Hf": 0.56}}, "Si_O_Si_bridges": 44, "oxygens_on_one_Si": 9, "O_O_bonds": 0}, "structure_from_the_learned_potentials": {"cell_angstrom": [10.5, 10.5, 30.0], "elements": "O O O Si O O Si O O Si Si Si O O Si Si O Si O Si O Si Si Si O O Si O Si O O O Si Si O O Si O O Si O O Si O O O O O O O O O O Si O Si Si O O Si O O O O O O O O Si O O O O Hf Hf O O O O O O O O Hf Hf O O Hf O O O Hf O O O O Hf Hf O O O O Hf O Hf O O O Hf O Hf Hf O O O O O Hf Hf Hf O O O Hf Hf O O Hf O Hf O O O Hf O Hf O O O O Hf O Hf O O O O O O O O Hg O Hg Mo O Hg Mo O Hg Mo O O O O Mo O O", "tags": "011011110011110001000010000011011101011110111101000011001110011110001010212112212221211212111111112222111222212212111221122122111222221121122211111111111111111111111111", "positions_angstrom": [[9.99, 1.163, 5.323], [6.175, 1.626, 10.421], [3.413, 5.637, 16.037], [6.334, 0.602, 7.113], [10.05, 8.404, 9.282], [8.552, 5.654, 12.358], [9.742, 4.899, 13.138], [0.429, 9.632, 11.253], [8.33, 4.993, 7.816], [7.31, 4.896, 9.08], [0.144, 1.319, 9.028], [4.446, 8.392, 9.89], [7.856, 9.996, 10.954], [0.304, 2.526, 10.082], [10.016, 8.405, 7.704], [2.273, 7.023, 6.933], [2.165, 5.665, 6.035], [7.822, 6.785, 11.509], [5.89, 4.426, 8.399], [10.462, 2.546, 6.112], [2.137, 4.033, 8.104], [7.879, 7.685, 5.89], [4.392, 5.441, 11.178], [8.198, 4.75, 6.199], [9.816, 9.944, 7.203], [5.176, 10.099, 6.561], [4.969, 8.501, 6.783], [7.59, 0.715, 6.094], [5.963, 2.746, 11.581], [7.294, 6.246, 10.025], [8.616, 7.689, 7.327], [5.568, 4.252, 10.993], [10.017, 3.902, 10.386], [9.41, 9.413, 10.463], [2.608, 6.528, 8.458], [8.404, 3.926, 9.968], [9.007, 10.452, 5.878], [2.805, 0.659, 14.07], [3.005, 4.904, 10.512], [6.63, 0.083, 10.092], [6.779, 2.37, 17.675], [3.49, 7.952, 6.338], [5.712, 6.138, 13.634], [8.927, 7.971, 11.401], [9.477, 0.381, 9.565], [3.701, 8.298, 16.424], [8.546, 9.016, 5.126], [10.25, 3.914, 11.972], [6.987, 0.029, 8.478], [0.841, 7.789, 6.982], [8.214, 6.169, 5.356], [1.482, 3.083, 5.751], [4.63, 6.912, 10.523], [4.489, 6.855, 16.259], [6.249, 7.796, 6.045], [5.566, 3.624, 7.0], [2.012, 5.178, 9.247], [6.552, 7.072, 12.523], [1.471, 0.346, 9.037], [2.477, 4.132, 6.52], [10.492, 2.224, 7.695], [7.185, 2.644, 12.603], [5.367, 9.602, 10.468], [2.894, 8.89, 10.14], [4.349, 5.679, 12.779], [5.664, 2.043, 7.313], [4.088, 3.887, 6.372], [4.992, 8.235, 8.372], [1.789, 10.051, 10.424], [6.736, 4.058, 5.952], [0.448, 5.128, 9.721], [9.41, 3.754, 5.769], [3.484, 0.509, 22.86], [8.981, 0.564, 20.63], [2.071, 5.766, 23.345], [4.445, 10.128, 18.948], [2.544, 7.993, 18.95], [8.692, 2.267, 24.825], [8.694, 9.263, 24.826], [2.304, 3.363, 19.046], [0.956, 0.516, 23.06], [6.207, 4.017, 23.06], [0.634, 9.267, 24.872], [7.431, 3.111, 14.499], [9.988, 0.515, 24.452], [7.471, 5.877, 21.211], [5.528, 6.419, 17.418], [2.072, 9.266, 23.345], [8.222, 1.528, 15.457], [8.693, 5.767, 24.827], [10.051, 5.826, 20.91], [8.986, 7.534, 20.696], [9.914, 9.335, 20.675], [7.572, 2.363, 21.174], [10.068, 7.437, 18.758], [7.493, 9.229, 21.307], [3.381, 3.81, 20.655], [6.397, 5.94, 19.21], [8.735, 7.51, 22.868], [3.442, 9.264, 24.818], [8.736, 0.511, 22.869], [0.633, 2.267, 24.873], [8.053, 0.89, 17.342], [2.338, 2.191, 21.341], [2.808, 9.609, 17.897], [6.208, 0.518, 23.06], [3.482, 4.013, 22.862], [0.954, 4.016, 23.057], [4.735, 7.516, 24.447], [2.64, 5.712, 21.145], [7.324, 9.267, 23.353], [2.07, 2.267, 23.344], [9.177, 4.067, 14.375], [5.881, 2.266, 24.873], [7.672, 4.29, 19.252], [8.631, 9.338, 16.99], [10.124, 2.239, 20.806], [4.735, 0.515, 24.445], [9.988, 4.015, 24.451], [9.134, 4.103, 20.686], [9.638, 1.035, 18.604], [0.957, 7.515, 23.059], [6.209, 7.517, 23.062], [6.366, 2.656, 19.568], [4.735, 4.016, 24.446], [5.882, 5.765, 24.874], [3.582, 0.444, 16.394], [6.093, 9.164, 19.847], [6.422, 4.847, 14.241], [7.322, 2.267, 23.352], [3.44, 2.264, 24.815], [3.442, 5.767, 24.817], [0.635, 5.765, 24.872], [9.988, 7.515, 24.451], [5.121, 4.386, 19.749], [3.288, 7.623, 20.728], [3.484, 7.512, 22.86], [1.967, 0.619, 19.086], [2.207, 9.283, 21.295], [8.733, 4.014, 22.869], [7.323, 5.767, 23.354], [5.882, 9.268, 24.873], [3.367, 0.444, 20.699], [5.478, 10.034, 14.128], [4.674, 2.019, 20.45], [0.976, 9.318, 16.9], [7.511, 7.676, 19.214], [6.286, 10.322, 16.751], [7.226, 0.427, 19.37], [2.461, 0.737, 11.331], [4.617, 2.327, 12.421], [7.67, 9.446, 13.978], [5.282, 7.128, 14.824], [2.118, 8.858, 14.702], [0.784, 2.368, 18.638], [0.388, 6.014, 13.482], [1.898, 5.748, 14.788], [10.033, 8.27, 17.228], [5.111, 7.249, 20.029], [10.12, 8.392, 13.668], [2.915, 1.767, 12.769], [5.543, 2.179, 15.143], [4.73, 9.4, 21.265], [10.216, 3.783, 18.846], [1.967, 3.104, 13.166], [5.158, 0.51, 15.59], [0.89, 2.243, 16.961], [10.031, 7.084, 15.968]]}, "structure_after_r2SCAN": {"cell_angstrom": [10.5, 10.5, 30.0], "elements": "O O O Si O O Si O O Si Si Si O O Si Si O Si O Si O Si Si Si O O Si O Si O O O Si Si O O Si O O Si O O Si O O O O O O O O O O Si O Si Si O O Si O O O O O O O O Si O O O O Hf Hf O O O O O O O O Hf Hf O O Hf O O O Hf O O O O Hf Hf O O O O Hf O Hf O O O Hf O Hf Hf O O O O O Hf Hf Hf O O O Hf Hf O O Hf O Hf O O O Hf O Hf O O O O Hf O Hf O O O O O O O O Hg O Hg Mo O Hg Mo O Hg Mo O O O O Mo O O", "tags": "011011110011110001000010000011011101011110111101000011001110011110001010212112212221211212111111112222111222212212111221122122111222221121122211111111111111111111111111", "positions_angstrom": [[9.99, 1.163, 5.323], [6.35, 1.652, 10.615], [3.37, 5.944, 16.228], [6.334, 0.602, 7.113], [10.028, 8.412, 9.286], [8.571, 5.68, 12.39], [9.716, 4.889, 13.197], [0.46, 9.654, 11.211], [8.33, 4.993, 7.816], [7.31, 4.896, 9.08], [0.171, 1.36, 9.033], [4.472, 8.419, 9.882], [7.88, 9.93, 10.901], [0.33, 2.548, 10.105], [10.016, 8.405, 7.704], [2.273, 7.023, 6.933], [2.165, 5.665, 6.035], [7.826, 6.786, 11.517], [5.89, 4.426, 8.399], [10.462, 2.546, 6.112], [2.137, 4.033, 8.104], [7.879, 7.685, 5.89], [4.445, 5.451, 11.131], [8.198, 4.75, 6.199], [9.816, 9.944, 7.203], [5.176, 10.099, 6.561], [4.969, 8.501, 6.783], [7.59, 0.715, 6.094], [6.038, 2.86, 11.674], [7.347, 6.275, 10.016], [8.616, 7.689, 7.327], [5.679, 4.321, 10.944], [10.037, 3.913, 10.45], [9.437, 9.458, 10.426], [2.608, 6.528, 8.458], [8.43, 3.95, 10.0], [9.007, 10.452, 5.878], [3.674, 0.088, 13.71], [3.074, 4.886, 10.472], [6.653, 0.114, 10.103], [7.107, 3.204, 16.956], [3.49, 7.952, 6.338], [5.615, 6.34, 13.59], [8.992, 7.967, 11.465], [9.494, 0.428, 9.573], [3.475, 8.684, 16.206], [8.546, 9.016, 5.126], [10.229, 3.864, 12.065], [6.987, 0.029, 8.478], [0.841, 7.789, 6.982], [8.214, 6.169, 5.356], [1.482, 3.083, 5.751], [4.658, 6.947, 10.524], [4.336, 7.277, 16.107], [6.249, 7.796, 6.045], [5.566, 3.624, 7.0], [2.035, 5.176, 9.249], [6.548, 7.132, 12.476], [1.486, 0.367, 9.002], [2.477, 4.132, 6.52], [10.492, 2.224, 7.695], [7.059, 2.95, 12.896], [5.353, 9.671, 10.456], [2.904, 8.882, 10.108], [4.371, 5.657, 12.733], [5.664, 2.043, 7.313], [4.088, 3.887, 6.372], [4.992, 8.235, 8.372], [1.819, 10.051, 10.363], [6.736, 4.058, 5.952], [0.495, 5.132, 9.814], [9.41, 3.754, 5.769], [3.462, 1.52, 22.564], [8.978, 1.708, 20.417], [2.05, 6.777, 23.049], [4.187, 10.782, 18.809], [2.341, 8.746, 18.686], [8.671, 3.279, 24.528], [8.672, 10.274, 24.53], [2.329, 4.354, 18.713], [0.935, 1.528, 22.764], [6.186, 5.029, 22.764], [0.613, 10.278, 24.576], [7.297, 3.515, 14.837], [9.966, 1.527, 24.156], [7.49, 6.837, 20.904], [5.537, 7.17, 17.177], [2.051, 10.277, 23.049], [8.259, 1.581, 15.183], [8.672, 6.779, 24.531], [10.074, 6.758, 20.663], [8.919, 8.379, 20.48], [9.729, 10.342, 20.574], [7.484, 3.409, 20.782], [10.157, 8.418, 18.721], [7.482, 10.252, 20.948], [3.422, 4.8, 20.333], [6.42, 6.882, 18.983], [8.714, 8.522, 22.571], [3.421, 10.275, 24.522], [8.714, 1.523, 22.573], [0.612, 3.278, 24.577], [8.157, 1.496, 17.193], [2.382, 3.194, 21.016], [2.516, 10.428, 17.724], [6.187, 1.53, 22.763], [3.461, 5.024, 22.566], [0.933, 5.027, 22.761], [4.714, 8.527, 24.15], [2.645, 6.654, 20.813], [7.302, 10.278, 23.056], [2.049, 3.278, 23.048], [9.132, 4.228, 14.532], [5.86, 3.278, 24.577], [7.675, 5.237, 18.797], [8.587, 9.938, 16.763], [10.071, 3.276, 20.674], [4.714, 1.526, 24.149], [9.966, 5.027, 24.155], [9.07, 5.105, 20.408], [9.712, 1.957, 18.352], [0.936, 8.527, 22.763], [6.187, 8.529, 22.765], [6.45, 3.624, 19.009], [4.714, 5.027, 24.15], [5.861, 6.777, 24.578], [3.553, 0.726, 16.168], [6.124, 10.163, 19.33], [6.372, 5.212, 14.45], [7.301, 3.278, 23.055], [3.419, 3.276, 24.519], [3.421, 6.779, 24.52], [0.614, 6.776, 24.575], [9.966, 8.526, 24.155], [5.169, 5.336, 19.454], [3.254, 8.502, 20.385], [3.463, 8.523, 22.564], [1.915, 1.596, 18.768], [2.358, 10.271, 20.962], [8.711, 5.026, 22.573], [7.301, 6.778, 23.057], [5.861, 10.28, 24.577], [3.408, 1.505, 20.424], [6.145, 10.042, 14.478], [4.703, 2.962, 19.836], [0.843, 9.968, 16.549], [7.528, 8.629, 18.91], [6.183, 10.873, 17.137], [7.25, 1.52, 19.097], [2.506, 0.718, 11.277], [4.54, 2.532, 12.321], [8.61, 10.274, 14.094], [4.928, 7.401, 14.58], [2.04, 8.984, 14.606], [0.85, 3.353, 18.263], [0.422, 5.969, 13.55], [1.835, 5.853, 15.013], [9.98, 8.87, 17.052], [5.108, 8.302, 19.728], [10.237, 8.151, 13.319], [3.131, 1.495, 12.774], [5.494, 2.227, 15.016], [5.084, 10.638, 20.982], [10.209, 4.661, 18.578], [1.979, 2.385, 13.625], [5.264, 0.598, 15.589], [0.976, 3.298, 16.579], [9.932, 7.478, 16.032]]}, "run_times": ["melt and quench of 2 cells with the learned potential PET-MAD, 64 runs (168 atoms): 3,523 to 6,731 s each on 4 vCPUs (AMD EPYC, Intel Xeon).", "r²SCAN relaxation, 121 runs (168 atoms): 166 to 1,417 s each on 16 vCPUs (AMD EPYC, Intel Xeon).", "HSE06 single point, 3 runs (168 atoms): 482 to 1,076 s each on 16 vCPUs (AMD EPYC, Intel Xeon)."]}